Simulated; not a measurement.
{"series": "The ions of HfClX2, in the gas", "what_changes": "the ligand X", "about": "These values are gathered from the members' own records, and the series may have further members that aren't given here. A pair of members is compared in the methods that have both. The methods disagree on it if two put it in opposite orders, each by more than any stated margin, and it's otherwise too close to tell if one is within that margin. Signs are counted likewise. A percentage is null where the mean size is within the margin. Agreement between methods doesn't show that they're right.", "quantities": [{"quantity": "the vertical ionisation energy, in eV", "methods_and_checks": ["Single points in PySCF, in a triple-zeta basis with diffuse functions (quadruple zeta for CCSD(T)), on ωB97X-D3(BJ) structures, with a shared spin–orbit shift and, unless the value is vertical, zero-point energy. A member may never have been made. The check that follows covers only the members that are marked as within it. On 24 measured vertical ionisation energies of transition metals' compounds (d⁰ and d¹⁰ halides and oxides, metallocenes and two carbonyls), ωB97M-V is off by a mean of 0.22 eV (2.3%), which passes the limit of 5% that was set beforehand, as do its trends."], "members": [{"member": "HfCp2Cl (X = Cp)", "ωB97M-V": 5.93, "PBE0-D3(BJ)": 5.95, "r²SCAN-D4": 6.05, "B2GP-PLYP-D3(BJ)": 5.89}, {"member": "HfH2Cl (X = H)", "ωB97M-V": 7.89, "PBE0-D3(BJ)": 7.95, "r²SCAN-D4": 8.06, "B2GP-PLYP-D3(BJ)": 7.91, "CCSD(T)": 7.87}, {"member": "HfF2Cl (X = F)", "ωB97M-V": 8.23, "PBE0-D3(BJ)": 8.32, "r²SCAN-D4": 8.36, "B2GP-PLYP-D3(BJ)": 8.25, "CCSD(T)": 8.22}, {"member": "HfClBr2 (X = Br)", "ωB97M-V": 7.9, "PBE0-D3(BJ)": 7.88, "r²SCAN-D4": 7.93, "B2GP-PLYP-D3(BJ)": 7.82, "CCSD(T)": 7.84}, {"member": "HfCl(NH2)2 (X = NH2, amido)", "ωB97M-V": 6.6, "PBE0-D3(BJ)": 6.64, "r²SCAN-D4": 6.7, "B2GP-PLYP-D3(BJ)": 6.58, "CCSD(T)": 6.61}, {"member": "HfCl(NMe2)2 (X = NMe2, dimethylamido)", "ωB97M-V": 6.15, "PBE0-D3(BJ)": 6.17, "r²SCAN-D4": 6.22, "B2GP-PLYP-D3(BJ)": 6.08}, {"member": "HfCl(OH)2 (X = OH, hydroxo)", "ωB97M-V": 7.1, "PBE0-D3(BJ)": 7.18, "r²SCAN-D4": 7.24, "B2GP-PLYP-D3(BJ)": 7.11, "CCSD(T)": 7.11}, {"member": "HfCl(OMe)2 (X = OMe, methoxo)", "ωB97M-V": 6.76, "PBE0-D3(BJ)": 6.81, "r²SCAN-D4": 6.87, "B2GP-PLYP-D3(BJ)": 6.72, "CCSD(T)": 6.75}], "agreement": {"margin": 0.05, "all methods": {"on_each_member's_sign": {"agree": 8, "disagree": 0}, "on_each_pair's_order": {"agree": 27, "disagree": 0, "too_close_to_tell": 1}}, "PBE0-D3(BJ) against ωB97M-V": {"on_each_member's_sign": {"agree": 8, "disagree": 0}, "on_each_pair's_order": {"agree": 27, "disagree": 0, "too_close_to_tell": 1}, "mean_difference": 0.0425, "mean_absolute_difference_as_percent_of_the_mean_size": 0.7, "mean_absolute_difference_in_changes_between_members_as_percent_of_their_mean_size": 4.1}, "r²SCAN-D4 against ωB97M-V": {"on_each_member's_sign": {"agree": 8, "disagree": 0}, "on_each_pair's_order": {"agree": 27, "disagree": 0, "too_close_to_tell": 1}, "mean_difference": 0.109, "mean_absolute_difference_as_percent_of_the_mean_size": 1.5, "mean_absolute_difference_in_changes_between_members_as_percent_of_their_mean_size": 4.9}, "B2GP-PLYP-D3(BJ) against ωB97M-V": {"on_each_member's_sign": {"agree": 8, "disagree": 0}, "on_each_pair's_order": {"agree": 27, "disagree": 0, "too_close_to_tell": 1}, "mean_difference": -0.025, "mean_absolute_difference_as_percent_of_the_mean_size": 0.5, "mean_absolute_difference_in_changes_between_members_as_percent_of_their_mean_size": 4.5}, "CCSD(T) against ωB97M-V": {"on_each_member's_sign": {"agree": 6, "disagree": 0}, "on_each_pair's_order": {"agree": 14, "disagree": 0, "too_close_to_tell": 1}, "mean_difference": -0.0133, "mean_absolute_difference_as_percent_of_the_mean_size": 0.3, "mean_absolute_difference_in_changes_between_members_as_percent_of_their_mean_size": 3.6}}}, {"quantity": "the adiabatic ionisation energy, in eV", "methods_and_checks": ["Single points in PySCF, in a triple-zeta basis with diffuse functions (quadruple zeta for CCSD(T)), on ωB97X-D3(BJ) structures, with a shared spin–orbit shift and, unless the value is vertical, zero-point energy. A member may never have been made. Each ion has the lowest form that any start reached. Other isomers weren't searched for, and may lie lower. The check that follows covers only the members that are marked as within it. On 23 measured adiabatic ionisation energies of transition metals' compounds (small oxides, carbonyls, Cp compounds and three monofluorides), ωB97M-V is off by a mean of 0.22 eV (2.9%), which passes the limit of 5% that was set beforehand, as do its trends."], "members": [{"member": "HfCp2Cl (X = Cp)", "ωB97M-V": 5.88, "PBE0-D3(BJ)": 5.9, "r²SCAN-D4": 6.0, "B2GP-PLYP-D3(BJ)": 5.86}, {"member": "HfH2Cl (X = H)", "ωB97M-V": 7.4, "PBE0-D3(BJ)": 7.4, "r²SCAN-D4": 7.46, "B2GP-PLYP-D3(BJ)": 7.4, "CCSD(T)": 7.41}, {"member": "HfF2Cl (X = F)", "ωB97M-V": 7.93, "PBE0-D3(BJ)": 7.95, "r²SCAN-D4": 7.96, "B2GP-PLYP-D3(BJ)": 7.96, "CCSD(T)": 7.96}, {"member": "HfClBr2 (X = Br)", "ωB97M-V": 7.67, "PBE0-D3(BJ)": 7.61, "r²SCAN-D4": 7.64, "B2GP-PLYP-D3(BJ)": 7.59, "CCSD(T)": 7.66}, {"member": "HfCl(NH2)2 (X = NH2, amido)", "ωB97M-V": 6.42, "PBE0-D3(BJ)": 6.43, "r²SCAN-D4": 6.47, "B2GP-PLYP-D3(BJ)": 6.42, "CCSD(T)": 6.48}, {"member": "HfCl(NMe2)2 (X = NMe2, dimethylamido)", "ωB97M-V": 5.97, "PBE0-D3(BJ)": 5.97, "r²SCAN-D4": 5.99, "B2GP-PLYP-D3(BJ)": 5.91}, {"member": "HfCl(OH)2 (X = OH, hydroxo)", "ωB97M-V": 6.86, "PBE0-D3(BJ)": 6.88, "r²SCAN-D4": 6.92, "B2GP-PLYP-D3(BJ)": 6.88, "CCSD(T)": 6.91}, {"member": "HfCl(OMe)2 (X = OMe, methoxo)", "ωB97M-V": 6.5, "PBE0-D3(BJ)": 6.51, "r²SCAN-D4": 6.53, "B2GP-PLYP-D3(BJ)": 6.46, "CCSD(T)": 6.52}], "agreement": {"margin": 0.05, "all methods": {"on_each_member's_sign": {"agree": 8, "disagree": 0}, "on_each_pair's_order": {"agree": 26, "disagree": 0, "too_close_to_tell": 2}}, "PBE0-D3(BJ) against ωB97M-V": {"on_each_member's_sign": {"agree": 8, "disagree": 0}, "on_each_pair's_order": {"agree": 28, "disagree": 0}, "mean_difference": 0.0025, "mean_absolute_difference_as_percent_of_the_mean_size": 0.3, "mean_absolute_difference_in_changes_between_members_as_percent_of_their_mean_size": 2.8}, "r²SCAN-D4 against ωB97M-V": {"on_each_member's_sign": {"agree": 8, "disagree": 0}, "on_each_pair's_order": {"agree": 27, "disagree": 0, "too_close_to_tell": 1}, "mean_difference": 0.0425, "mean_absolute_difference_as_percent_of_the_mean_size": 0.7, "mean_absolute_difference_in_changes_between_members_as_percent_of_their_mean_size": 5.2}, "B2GP-PLYP-D3(BJ) against ωB97M-V": {"on_each_member's_sign": {"agree": 8, "disagree": 0}, "on_each_pair's_order": {"agree": 26, "disagree": 0, "too_close_to_tell": 2}, "mean_difference": -0.0187, "mean_absolute_difference_as_percent_of_the_mean_size": 0.5, "mean_absolute_difference_in_changes_between_members_as_percent_of_their_mean_size": 5.0}, "CCSD(T) against ωB97M-V": {"on_each_member's_sign": {"agree": 6, "disagree": 0}, "on_each_pair's_order": {"agree": 14, "disagree": 0, "too_close_to_tell": 1}, "mean_difference": 0.0267, "mean_absolute_difference_as_percent_of_the_mean_size": 0.4, "mean_absolute_difference_in_changes_between_members_as_percent_of_their_mean_size": 4.1}}}, {"quantity": "the adiabatic electron affinity, in eV", "methods_and_checks": ["Single points in PySCF, in a triple-zeta basis with diffuse functions (quadruple zeta for CCSD(T)), on ωB97X-D3(BJ) structures, with a shared spin–orbit shift and, unless the value is vertical, zero-point energy. A member may never have been made. Each ion has the lowest form that any start reached. Other isomers weren't searched for, and may lie lower. The check that follows covers only the members that are marked as within it. On 36 measured adiabatic electron affinities of transition metals' compounds (mostly oxides and carbonyls, with only two halides), ωB97M-V is off by a mean of 0.20 eV (9.8%), which passes the limit of 12% that was set beforehand, as do its trends."], "members": [{"member": "HfCp2Cl (X = Cp)", "ωB97M-V": 0.38, "PBE0-D3(BJ)": 0.39, "r²SCAN-D4": 0.44, "B2GP-PLYP-D3(BJ)": 0.48}, {"member": "HfH2Cl (X = H)", "note": "In ωB97M-V, HfH2Cl⁻ is a mixture of spins (⟨S²⟩ is 0.19, against 0.00 for a pure singlet), and no energy is corrected for that.", "ωB97M-V": 0.78, "PBE0-D3(BJ)": 0.75, "r²SCAN-D4": 0.79, "B2GP-PLYP-D3(BJ)": 0.7, "CCSD(T)": 0.89}, {"member": "HfF2Cl (X = F)", "ωB97M-V": 1.29, "PBE0-D3(BJ)": 1.17, "r²SCAN-D4": 1.06, "B2GP-PLYP-D3(BJ)": 1.28, "CCSD(T)": 1.38}, {"member": "HfClBr2 (X = Br)", "ωB97M-V": 1.37, "PBE0-D3(BJ)": 1.22, "r²SCAN-D4": 1.13, "B2GP-PLYP-D3(BJ)": 1.35, "CCSD(T)": 1.48}, {"member": "HfCl(NH2)2 (X = NH2, amido)", "ωB97M-V": 0.55, "PBE0-D3(BJ)": 0.47, "r²SCAN-D4": 0.39, "B2GP-PLYP-D3(BJ)": 0.64, "CCSD(T)": 0.75}, {"member": "HfCl(NMe2)2 (X = NMe2, dimethylamido)", "ωB97M-V": 0.46, "PBE0-D3(BJ)": 0.35, "r²SCAN-D4": 0.3, "B2GP-PLYP-D3(BJ)": 0.48}, {"member": "HfCl(OH)2 (X = OH, hydroxo)", "ωB97M-V": 0.74, "PBE0-D3(BJ)": 0.7, "r²SCAN-D4": 0.62, "B2GP-PLYP-D3(BJ)": 0.77, "CCSD(T)": 0.86}, {"member": "HfCl(OMe)2 (X = OMe, methoxo)", "ωB97M-V": 0.62, "PBE0-D3(BJ)": 0.54, "r²SCAN-D4": 0.46, "B2GP-PLYP-D3(BJ)": 0.64, "CCSD(T)": 0.75}], "agreement": {"margin": 0.05, "all methods": {"on_each_member's_sign": {"agree": 8, "disagree": 0}, "on_each_pair's_order": {"agree": 22, "disagree": 2, "too_close_to_tell": 4}}, "PBE0-D3(BJ) against ωB97M-V": {"on_each_member's_sign": {"agree": 8, "disagree": 0}, "on_each_pair's_order": {"agree": 25, "disagree": 0, "too_close_to_tell": 3}, "mean_difference": -0.075, "mean_absolute_difference_as_percent_of_the_mean_size": 10.0, "mean_absolute_difference_in_changes_between_members_as_percent_of_their_mean_size": 15.0}, "r²SCAN-D4 against ωB97M-V": {"on_each_member's_sign": {"agree": 8, "disagree": 0}, "on_each_pair's_order": {"agree": 24, "disagree": 1, "too_close_to_tell": 3}, "mean_difference": -0.125, "mean_absolute_difference_as_percent_of_the_mean_size": 18.4, "mean_absolute_difference_in_changes_between_members_as_percent_of_their_mean_size": 28.8}, "B2GP-PLYP-D3(BJ) against ωB97M-V": {"on_each_member's_sign": {"agree": 8, "disagree": 0}, "on_each_pair's_order": {"agree": 25, "disagree": 0, "too_close_to_tell": 3}, "mean_difference": 0.0187, "mean_absolute_difference_as_percent_of_the_mean_size": 6.0, "mean_absolute_difference_in_changes_between_members_as_percent_of_their_mean_size": 16.2}, "CCSD(T) against ωB97M-V": {"on_each_member's_sign": {"agree": 6, "disagree": 0}, "on_each_pair's_order": {"agree": 13, "disagree": 0, "too_close_to_tell": 2}, "mean_difference": 0.127, "mean_absolute_difference_as_percent_of_the_mean_size": 14.2, "mean_absolute_difference_in_changes_between_members_as_percent_of_their_mean_size": 10.1}}}, {"quantity": "the peak of the total cross section for ionisation by electrons, in Å²", "methods_and_checks": ["The binary-encounter-Bethe (BEB) model, on PySCF's Hartree–Fock orbitals with its threshold moved to DFT's ionisation energy, or on G₀W₀'s levels from ωB97X-D3(BJ). Both have core potentials beyond Ne. On 1 measured peak cross section of a transition metal's compound, BEB on Hartree–Fock's levels is off by 0.30 Å² (2.0%), but that is too few to judge."], "members": [{"member": "HfCp2Cl (X = Cp)", "BEB on Hartree–Fock's levels": 29.0, "BEB on G₀W₀'s levels": 33.1}, {"member": "HfH2Cl (X = H)", "BEB on Hartree–Fock's levels": 8.77, "BEB on G₀W₀'s levels": 9.57}, {"member": "HfF2Cl (X = F)", "BEB on Hartree–Fock's levels": 8.48, "BEB on G₀W₀'s levels": 9.75}, {"member": "HfClBr2 (X = Br)", "BEB on Hartree–Fock's levels": 14.7, "BEB on G₀W₀'s levels": 16.3}, {"member": "HfCl(NH2)2 (X = NH2, amido)", "BEB on Hartree–Fock's levels": 12.9, "BEB on G₀W₀'s levels": 14.5}, {"member": "HfCl(NMe2)2 (X = NMe2, dimethylamido)", "BEB on Hartree–Fock's levels": 22.9, "BEB on G₀W₀'s levels": 26.1}, {"member": "HfCl(OH)2 (X = OH, hydroxo)", "BEB on Hartree–Fock's levels": 10.9, "BEB on G₀W₀'s levels": 12.4}, {"member": "HfCl(OMe)2 (X = OMe, methoxo)", "BEB on Hartree–Fock's levels": 15.7, "BEB on G₀W₀'s levels": 18.0}], "agreement": {"BEB on G₀W₀'s levels against BEB on Hartree–Fock's levels": {"on_each_member's_sign": {"agree": 8, "disagree": 0}, "on_each_pair's_order": {"agree": 27, "disagree": 1}, "mean_difference": 2.05, "mean_absolute_difference_as_percent_of_the_mean_size": 13.3, "mean_absolute_difference_in_changes_between_members_as_percent_of_their_mean_size": 15.3}}}, {"quantity": "the mean static electronic polarisability, in Å³", "methods_and_checks": ["ωB97M-V without its VV10 term, in PySCF, with all electrons in x2c-TZVPPall and diffuse functions. The polarisability is the electronic part alone, from the dipole in small static fields. The check that follows covers only the members that are marked as within it. On 16 measured polarisabilities (of hydrides, halides, three metallocenes and OsO4), ωB97M-V is off by a mean of 0.31 Å³ (3.6%), which passes the limit of 6% that was set beforehand, as do its trends."], "members": [{"member": "HfCp2Cl (X = Cp)", "ωB97M-V": 22.7}, {"member": "HfH2Cl (X = H)", "ωB97M-V": 9.85}, {"member": "HfF2Cl (X = F)", "ωB97M-V": 8.61}, {"member": "HfClBr2 (X = Br)", "ωB97M-V": 14.8}, {"member": "HfCl(NH2)2 (X = NH2, amido)", "ωB97M-V": 12.3}, {"member": "HfCl(NMe2)2 (X = NMe2, dimethylamido)", "ωB97M-V": 20.2}, {"member": "HfCl(OH)2 (X = OH, hydroxo)", "ωB97M-V": 10.4}, {"member": "HfCl(OMe)2 (X = OMe, methoxo)", "ωB97M-V": 14.8}]}]}